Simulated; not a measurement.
{"formula": "ZnGa2Te3S", "space_group": "P1", "property": "lattice thermal conductivity", "of": {"temperature_K": 300}, "method": {"name": "the phonons' Boltzmann equation with three-phonon, four-phonon and isotope scattering, and wave-like tunnelling between branches, on forces from r²SCAN+rVV10", "program": "The DFT code, phono3py 4.13 and FourPhonon 1.3, with our own scripts for the force constants", "known_error": "In our test of r²SCAN near 300 K on 44 crystals that are bonded in three dimensions, it lay typically 13% above single crystals' measured values and 50% above polycrystals', and one in ten was off by a factor of 2."}, "notes": ["Te and S are ordered here on sites with like surroundings, over which a real sample may mix them at random. The conductivity is the ordered model's. Scattering by disorder is left out, so the disordered alloy's may be several times lower, above all where it mixes unlike masses.", "The conductivity is a mean over directions, for the perfect lattice as it is at 0 K, whether or not that survives to this temperature.", "The force constants were fitted to the forces in 296 randomly displaced supercells, with Born charges found by perturbation theory with r²SCAN.", "The strongest bonds set the cubic forces' share, which says little of a loosely held atom.", "The carriers' medians are weighted by the heat that each mode carries, and that of the free path needn't be the product of the other two. These medians follow whichever modes still carry the heat, so more scattering can raise them.", "Branches are counted from the lowest at each wavevector.", "The phonons' mesh has 1,573 wavevectors, and a listed mode's share of the heat is that of all its equivalent wavevectors together. The modes nearest Γ also stand for the longer waves that the mesh misses, so their shares, and those of the lowest frequencies, depend on the mesh.", "Tunnelling between branches is in the conductivity, and is left out of the shares of the heat and of the medians.", "The grains' walls are taken to scatter every phonon. The values by axis within one grain include tunnelling.", "An element's sites are numbered in the order in which the structure lists them.", "Wavevectors q are in the reciprocal axes of the conventional cell.", "The values leave out spin–orbit coupling.", "The remaining notes are on the crystal's structure and ground state.", "The gap in r²SCAN+rVV10 is typically 20 to 30% too narrow, by our tests.", "With spin–orbit coupling a gap in r²SCAN+rVV10 is usually too narrow, so it needn't be nearer the real one than the gap without."], "values": {"conductivity_W_per_m_K": 7.0, "conductivity_by_axis_W_per_m_K": {"a": 6.6, "b": 6.5, "c": 7.5}, "principal_conductivities_W_per_m_K": [5.9, 7.1, 8.0], "isotopically_pure_conductivity_W_per_m_K": 7.2, "conductivity_in_100_nm_grains_W_per_m_K": 3.4, "conductivity_by_axis_within_one_100_nm_grain_W_per_m_K": {"a": 3.3, "b": 3.2, "c": 3.7}, "frequency_below_which_heat_is_carried_in_100_nm_grains_cm-1": {"50%": 45, "90%": 78}, "percent_of_heat_by_the_lowest_three_branches_in_100_nm_grains": 78, "lattice_thermal_diffusivity_mm2_per_s": 4.9, "isochoric_heat_capacity_MJ_per_m3_K": 1.42, "heat_carriers": {"median_free_path_nm": 99, "median_speed_km_per_s": 1.9, "median_lifetime_ps": 45, "percent_of_heat_capacity_that_carries_half_the_heat": 1.3}, "frequency_below_which_heat_is_carried_cm-1": {"50%": 36, "90%": 64}, "percent_of_heat_by_frequency_cm-1": {"0 to 10": 3, "10 to 20": 18, "20 to 30": 17, "30 to 40": 19, "40 to 50": 21, "50 to 60": 10, "60 to 70": 5, "70 to 80": 3, "over 80": 5}, "percent_of_heat_by_branch": {"1": 35, "2": 29, "3": 24, "4": 3, "5": 2, "6": 2, "7 to 21": 5}, "modes_that_carry_the_most_heat": [{"branch": 3, "at": "q = (1/13, 0, 0)", "equivalent_wavevectors": 2, "frequency_cm-1": 17, "speed_km_per_s": 3.5, "lifetime_ps": 200, "percent_of_heat": 1.6}, {"branch": 3, "at": "q = (0, 0, 1/11)", "equivalent_wavevectors": 2, "frequency_cm-1": 18, "speed_km_per_s": 3.6, "lifetime_ps": 170, "percent_of_heat": 1.5}, {"branch": 1, "at": "q = (1/13, 0, −1/11)", "equivalent_wavevectors": 2, "frequency_cm-1": 9, "speed_km_per_s": 1.8, "lifetime_ps": 670, "percent_of_heat": 1.5}, {"branch": 1, "at": "q = (1/13, 0, 0)", "equivalent_wavevectors": 2, "frequency_cm-1": 10, "speed_km_per_s": 2.5, "lifetime_ps": 330, "percent_of_heat": 1.4}, {"branch": 1, "at": "q = (0, 1/11, 0)", "equivalent_wavevectors": 2, "frequency_cm-1": 10, "speed_km_per_s": 2.2, "lifetime_ps": 360, "percent_of_heat": 1.3}, {"branch": 3, "at": "q = (0, 1/11, −1/11)", "equivalent_wavevectors": 2, "frequency_cm-1": 20, "speed_km_per_s": 3.4, "lifetime_ps": 130, "percent_of_heat": 1.1}, {"branch": 1, "at": "q = (0, 1/11, −1/11)", "equivalent_wavevectors": 2, "frequency_cm-1": 11, "speed_km_per_s": 2.5, "lifetime_ps": 240, "percent_of_heat": 1.1}, {"branch": 3, "at": "q = (1/13, 0, −1/11)", "equivalent_wavevectors": 2, "frequency_cm-1": 22, "speed_km_per_s": 3.9, "lifetime_ps": 93, "percent_of_heat": 1.0}], "heat_capacity_weighted_anharmonic_linewidth_percent_of_frequency": 1.1, "cubic_forces_at_classical_thermal_displacements_percent_of_harmonic": 19, "four_phonon_percent_of_heat_carrying_phonons_scattering": 8, "tunnelling_percent_of_conductivity": 1}, "structure": {"cell": {"a": 5.817, "b": 5.843, "c": 6.986, "alpha": 114.53, "beta": 113.03, "gamma": 91.38}, "sites": [["Zn", "1a", 0, 0, 0], ["Ga", "1a", 0.5345, 0.5364, 0.0028], ["Ga", "1a", 0.7601, 0.3014, 0.5267], ["Te", "1a", 0.147, 0.1331, 0.7376], ["Te", "1a", 0.3871, 0.8898, 0.2806], ["Te", "1a", 0.9236, 0.4291, 0.2779], ["S", "1a", 0.6452, 0.6459, 0.7617]], "relaxed_in": "r²SCAN+rVV10", "starting_structure": "a calculated one from the Open Quantum Materials Database"}, "ground_state": {"method": "r²SCAN+rVV10", "program": "dft", "energy_above_hull_meV_per_atom": 29, "magnetic_order": "none"}, "notes_on_the_results": {"notes": ["The direction of the lowest principal value lies 43° from b.", "The conductivity would be 9% higher without four-phonon scattering, and 1% lower in the relaxation-time approximation.", "Our own correction for the longest sound waves, which phono3py's mesh samples poorly, gives 10% of the conductivity.", "By the fitted force constants, the lowest optical mode at Γ is 65 cm⁻¹, with 63% of its kinetic energy on Te (26% on Te2 and 20% on Te3), 20% on Zn and 14% on Ga; and the lowest mode of the waves that double the cell, at q = (1/2, 1/2, 0), is 37 cm⁻¹, with 65% of its kinetic energy on Te (27% on Te3 and 25% on Te2) and 24% on Ga (15% on Ga2). Under 40 cm⁻¹ the fit can be off by tens of cm⁻¹, and can hide a weak instability. A mode can be low because its atoms are heavy, so these shares needn't show which atom is held most loosely.", "A separate calculation of its harmonic spectrum, by frozen waves, found no imaginary mode at its own wavevectors."]}, "run_times": {"this_property": ["Drawing of randomly displaced supercells: 1 s on 4 vCPUs (AMD EPYC).", "r²SCAN+rVV10 single point, 208 runs: from 6 s (28 atoms, 9 k-points) to 16 s (35 atoms, 12 k-points) on 16 vCPUs, summing to 32 min.", "r²SCAN+rVV10 single point, 92 runs: from 15 s (21 atoms, 9 k-points) to 24 s (28 atoms, 2×2×2 k-mesh) on 4 vCPUs (AMD EPYC), summing to 29 min.", "r²SCAN DFPT permittivity and Born charges with their ground state (7 atoms, 96 k-points, 294-point k-mesh for the density and further k-points of its own for the field's response): 91 s on 16 vCPUs (AMD EPYC).", "phono3py and FourPhonon, phonon Boltzmann transport with three-phonon scattering and randomly sampled four-phonon processes, after a fit of force constants to given forces (7 atoms, 1,573 three-phonon q-points): 12 min on 16 vCPUs (Intel Xeon).", "Together these used 14 vCPU-hours."]}}